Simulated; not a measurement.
{"formula": "CaIn2Sb", "space_group": "I-4m2", "property": "optical response and colour of a metal", "method": {"name": "r²SCAN+rVV10", "program": "dft", "known_error": "In our tests on 21 metals, its reflectance near 633 nm missed the measured one by 4 percentage points in the median, but by 19 to 28 in copper, TiN and AuAl₂, and in an earlier test by 38 in VN."}, "notes": ["The spectrum is that of independent particles, without local fields or spin–orbit coupling. The free electrons' damping isn't calculated, but taken as 0.1 eV. The transitions between bands are smeared by 0.1 eV, and their lifetimes, which would smooth peaks and dips, are left out.", "A reflectance is a flat surface's at normal incidence, and the colour is that of its mirror reflection in daylight. They and ε are means over polarisations. The film is free-standing and has that mean ε, and the sunlight is AM1.5G. The sphere is far smaller than the wavelength, and a value for a range is a mean over photon energy. The dip is the lowest clear local minimum from 390 to 750 nm, and its place is only rough.", "The lowest plasmon is taken as the first energy at which ε₁ rises through zero with an ε₂ under 2, or under 5 if that zero is sharp. The strongest peak of energy loss can lie far higher. Over 8 eV ε₁ often grazes zero, so the plasmon can be many eV wide, and another zero could have counted. Its energy hasn't been tested against measurement."], "values": {"unscreened_plasma_energy_of_free_electrons_eV": 4.71, "least_unscreened_plasma_energy_over_polarisations_eV": 4.47, "polarisation_of_plasmon_and_onset": "along c", "lowest_plasmon_eV": 12.47, "interband_onset_eV": null, "reflectance_percent": {"450 nm": 67, "550 nm": 69, "633 nm": 70, "650 nm": 68}, "permittivity_at_633_nm": {"ε1": -13, "ε2": 36}, "dip_in_reflectance": {"wavelength_nm": 700, "reflectance_percent": 64}, "interband_ε2": {"0.5 eV": 87, "0.75 eV": 78, "1 eV": 52, "1.25 eV": 41, "1.5 eV": 30, "2 eV": 33, "3 eV": 13, "5 eV": 4.8}, "plasmonic_quality_−ε1/ε2_at_633_nm": 0.36, "colour_CIELAB": {"L*": 87, "a*": 0, "b*": 2, "C*": 2}, "sunlight_absorbed_by_an_opaque_piece_percent": 30, "daylight_through_a_10_nm_film_percent": 16, "width_of_hyperbolic_range_eV": 0.0, "absorption_of_a_small_sphere_in_water_um2_per_um3": {"400 to 700 nm": 12, "700 to 1350 nm": 3.7}, "mean_interband_ε2_from_800_to_2500_nm": 57}, "structure": {"cell": {"a": 4.656, "c": 9.723}, "sites": [["Ca", "2a", 0, 0, 0], ["In", "2b", 0, 0, 0.5], ["In", "2c", 0, 0.5, 0.25], ["Sb", "2d", 0, 0.5, 0.75]], "relaxed_in": "r²SCAN+rVV10", "starting_structure": "a calculated one from the Alexandria database"}, "ground_state": {"method": "r²SCAN+rVV10", "program": "dft", "energy_above_hull_meV_per_atom": 139, "magnetic_order": "none"}, "notes_on_the_results": {"notes": ["The free electrons' plasma energy is 4.71 eV (4.5 across c and 5.2 along c). The plasmon is given for light polarised along c, where the crystal conducts best. That polarisation's ε₁ first rises through zero at 1.49 eV, but with an ε₂ of 20 that is too damped to count as a plasmon. The lowest zero that is sharp, or has little loss, is the plasmon at 12.47 eV.", "Up to 8 eV, the mean ε₂ of the transitions between bands has a local peak of 37 at 1.9 eV. For light polarised along c, the ε₂ of the transitions between bands is already over 1 at 0.3 eV, the lowest energy that is looked at, so no onset is given. A clear window, in which it stays under 1 just above the plasmon, is looked for only where the plasmon lies under 5 eV.", "The absorption of a small sphere of it in water has no strong, clear peak between 0.5 and 5 eV, but rises to 98 μm² per μm³ by 5 eV. The sphere's plasmon needs ε₁ near −3.5 and a small ε₂.", "From 1.49 eV to 1.90 eV, ε₁ is negative for one polarisation and positive for another. But to count as hyperbolic it has to be larger in size than ε₂ in both, and no such range is 0.05 eV wide. Within that stretch it comes nearest at 1.68 eV, where ε is −17 + 25i across c and 16 + 23i along c."]}, "run_times": {"this_property": ["r²SCAN+rVV10 single point with independent-particle optics (4 atoms, 600 k-points, 61 bands, k·p interpolation between the k-points): 59 s on 4 vCPUs (Intel Xeon)."]}}